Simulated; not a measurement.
{"formula": "Ag2In2Bi", "space_group": "P4/mbm", "property": "relaxed structure and formation energy", "method": {"name": "r²SCAN", "program": "dft", "known_error": "On compounds other than oxides and halides in our tests, it missed measured formation enthalpies by 0.06 eV per atom and volumes by 1.6% on average. Its competing phases and elements may have used any of our builds. Put on one zero, their energies agreed within 0.13 meV per atom in nine of ten, but about one magnetic run in fifty ended in another state."}, "notes": ["A learned potential took the relaxation's first steps, and DFT finished it. No distortion of lower symmetry was looked for, except any that an order of spins or orbitals brings, so the crystal may be unstable against one.", "The values with spin–orbit coupling rest on a further run, with no atom moved. All the others leave it out.", "The hull is built from a list of measured and predicted phases of these elements, in the same method. Most of those were relaxed by a learned potential and then loosely by DFT, which in a few left the potential's cell as it was.", "In our tests the cohesive energies of 22 transition metals missed by 0.4 eV per atom on average, and a compound carries its elements' errors in proportion.", "Without spin–orbit coupling, which lowers free atoms of Tl, Pb, Bi and Po, the cohesive energy is too high.", "The states at the Fermi level are averaged over about 0.1 eV.", "The formation energy is relative to fcc Ag, tetragonal In and rhombohedral Bi.", "Our list of phases has no other structure of this formula, so none was compared."], "values": {"formation_energy_eV_per_atom": 0.075, "energy_above_hull_meV_per_atom": 143, "cohesive_energy_eV_per_atom": 2.49, "band_gap_eV": 0.0, "states_at_fermi_level_per_eV_per_atom": 0.37, "unenhanced_sommerfeld_coefficient_mJ_per_K2_per_mol_of_atoms": 0.87, "density_g_per_cm3": 9.28, "volume_Å3_per_atom": 23.41, "magnetic_order": "none", "formation_energy_with_spin_orbit_eV_per_atom": 0.08, "band_gap_with_spin_orbit_eV": 0.0, "states_at_fermi_level_with_spin_orbit_per_eV_per_atom": 0.36, "dimensions_of_bonding": 3, "is_polar": false, "nearest_neighbours_Å": {"Ag–Ag": 2.88, "Ag–In": 2.94, "Ag–Bi": 3.25}, "neighbours": {"Ag": "3 Ag (1 at 2.88 and 2 at 3.47 Å), 6 In (2 at 2.94 and 4 at 3.01 Å) and 2 Bi at 3.25 Å", "In": "6 Ag (2 at 2.94 and 4 at 3.01 Å), 2 In at 3.47 Å and 4 Bi at 3.50 Å", "Bi": "4 Ag at 3.25 Å, 2 Bi at 3.47 Å and 8 In at 3.50 Å"}, "lowest_mixture_of_other_formulas": [{"formula": "Ag3In", "space_group": "Pmmn", "share_of_atoms": 0.48, "formation_energy_eV_per_atom": -0.054, "structure_is_by_analogy": true}, {"formula": "InBi", "space_group": "F-43m", "share_of_atoms": 0.4, "formation_energy_eV_per_atom": -0.087, "structure_is_from": "the Materials Project"}, {"formula": "AgIn2", "space_group": "Fm-3m", "share_of_atoms": 0.12, "formation_energy_eV_per_atom": -0.066, "structure_is_by_analogy": true}], "energy_above_that_mixture_meV_per_atom": 143}, "structure": {"cell": {"a": 8.208, "c": 3.475}, "sites": [["Ag", "4g", 0.1242, 0.6242, 0], ["In", "4h", 0.3285, 0.8285, 0.5], ["Bi", "2a", 0, 0, 0]], "relaxed_in": "r²SCAN", "before_relaxation": {"source": "a calculated one from the Alexandria database", "space_group": "P4/mbm", "cell": {"a": 8.327, "c": 3.443}, "sites": [["Ag", "4g", 0.1269, 0.6269, 0], ["In", "4h", 0.3321, 0.8321, 0.5], ["Bi", "2a", 0, 0, 0]]}}, "notes_on_the_results": {"notes": ["The InBi in the mixture lies 63 meV per atom below a measured form, which is in space group P4/nmm (COD 9008957).", "The AgIn₂ in the mixture lies 19 meV per atom below a measured form, which is in space group I4/mcm (COD 1509415).", "No lower state came from starting with parallel or opposed spins."]}, "run_times": {"relaxation_and_ground_state": ["The learned potential PET-MAD, first guess at the structure, which DFT may not use (10 atoms): 18 s on 4 vCPUs (AMD EPYC).", "r²SCAN single point, 9 runs (10 atoms): from 15 s (126 k-points, light settings) to 36 s (126 k-points, spin-polarised, light settings) on 4 vCPUs (Intel Xeon), summing to 3.7 min.", "r²SCAN single point, 3 runs (20 atoms, spin-polarised, light settings): from 9 s to 18 s (both of those: 72 k-points) on 16 vCPUs, summing to 38 s.", "r²SCAN relaxation, 2 runs (10 atoms): 18 s (400 k-points, 4 steps) and 23 s (192 k-points, 8 steps) on 16 vCPUs (Intel Xeon).", "r²SCAN single point with band energies (10 atoms, 192 k-points, bands at 118 k-points): 19 s on 16 vCPUs (Intel Xeon).", "r²SCAN single point with density of states (10 atoms, 108 k-points, 864-point k-mesh for the density of states): 39 s on 4 vCPUs (Intel Xeon).", "r²SCAN+SOC single point with density of states (10 atoms, 108 k-points, 864-point k-mesh for the density of states): 16 s on 16 vCPUs (AMD EPYC).", "Together these used 49 vCPU-minutes."]}}